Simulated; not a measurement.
{"formula": "BaVO2(AsO4)", "space_group": "P2_1/c", "property": "Seebeck coefficient against doping and temperature", "of": {"carriers": "holes"}, "method": {"name": "Boltzmann equation at a constant relaxation time, on HSE06's bands with spin–orbit coupling, as our own script fitted them to its levels and r²SCAN's", "program": "The DFT code and BoltzTraP2 26.3.1", "known_error": "In our only tests with gaps over 1 eV in r²SCAN, on three oxides and TiCoSb, whose gaps reach 2.2 eV, it fell short of all 14 measured coefficients, typically by a third. Our checks add no k-points between the lines that a note describes, so a value can occasionally be off by several times what they show, above all where many bands cross near an edge, as in a supercell."}, "notes": ["Each mass is that of one parabolic band with as many holes and the same conductivity or Seebeck coefficient.", "While one sign of carrier conducts, the coefficient depends on how the relaxation time changes with energy, and not on its length. The second set of values has scattering in proportion to the density of states, which in doped crystals missed measurements by more, nearly always falling short, and sometimes had the wrong sign.", "The highest power factor is sought among the dopings of 10¹⁷ to 10²¹ per cm³ that give the coefficient the carriers' own sign, and leave the Fermi level within 0.5 eV of the gap.", "Doping only moves the Fermi level in the static crystal's bands, which is crude at 10²¹ per cm³. Phonon drag and polarons are left out, and whether the crystal can be so doped or so heated isn't calculated.", "The remaining notes are on the crystal's structure and ground state.", "In our tests on thirteen oxides of pentavalent V, the gap in r²SCAN was from 13% narrower than the measured one to 30% wider, and more often wider."], "caution": "Some of these results are doubtful; see the notes after them.", "values": {"net_doping_per_cm3": [1e+18, 1e+19, 1e+20, 1e+21], "seebeck_coefficient_microvolt_per_K": {"300 K": [696, 497, 299, 104], "600 K": [749, 551, 352, 153], "900 K": [784, 586, 387, 188]}, "seebeck_coefficient_with_scattering_by_density_of_states_microvolt_per_K": {"300 K": [673, 474, 276, 76], "600 K": [723, 524, 326, 123], "900 K": [758, 560, 361, 160]}, "seebeck_coefficient_by_axis_microvolt_per_K": {"best conducting": {"300 K": [689, 491, 292, 95], "600 K": [740, 542, 343, 142], "900 K": [774, 576, 377, 178]}, "second": {"300 K": [708, 510, 312, 116], "600 K": [758, 560, 361, 161], "900 K": [788, 590, 391, 191]}, "third": {"300 K": [null, null, null, null], "600 K": [null, null, null, 250], "900 K": [873, 675, 476, 277]}}, "conductivity_over_relaxation_time_1e18_per_ohm_m_s": {"300 K": [0.0092, 0.092, 0.91, 7.8], "600 K": [0.0057, 0.057, 0.56, 4.7], "900 K": [0.0036, 0.036, 0.36, 3.1]}, "conductivity_over_relaxation_time_by_axis_1e18_per_ohm_m_s": {"best conducting": {"300 K": [0.019, 0.19, 1.9, 15], "600 K": [0.011, 0.11, 1.1, 8.9], "900 K": [0.0067, 0.067, 0.66, 5.6]}, "second": {"300 K": [0.0081, 0.081, 0.81, 7.5], "600 K": [0.0055, 0.055, 0.54, 4.7], "900 K": [0.0036, 0.036, 0.35, 3.1]}, "third": {"300 K": [null, null, null, null], "600 K": [null, null, null, 0.59], "900 K": [0.00055, 0.0055, 0.055, 0.55]}}, "fermi_level_below_the_valence_band_top_eV": {"300 K": [-0.16, -0.1, -0.03, 0.05], "600 K": [-0.37, -0.25, -0.13, 0.01], "900 K": [-0.6, -0.42, -0.24, -0.05]}, "conductivity_mass_in_electron_masses": {"300 K": [3.1, 3.1, 3.1, 3.6], "600 K": [4.9, 4.9, 5.0, 5.9], "900 K": [7.8, 7.8, 7.9, 9.1]}, "seebeck_mass_in_electron_masses": {"300 K": [4.8, 4.8, 4.7, 3.8], "600 K": [3.6, 3.6, 3.6, 3.1], "900 K": [3.2, 3.2, 3.1, 2.9]}, "highest_power_factor_over_relaxation_time_1e10_W_per_m_K2_s": {"300 K": 11, "600 K": 12, "900 K": 11}, "doping_at_that_power_factor_per_cm3": {"300 K": 4e+20, "600 K": 6e+20, "900 K": 9e+20}, "seebeck_coefficient_at_that_power_factor_microvolt_per_K": {"300 K": 181, "600 K": 196, "900 K": 198}, "gap_of_these_bands_eV": 4.28}, "structure": {"cell": {"a": 5.743, "b": 10.223, "c": 8.913, "beta": 90.78}, "sites": [["Ba", "4e", 0.1443, 0.1947, 0.0869], ["V", "4e", 0.3465, 0.5908, 0.0862], ["As", "4e", 0.3461, 0.6148, 0.7198], ["O", "4e", 0.1037, 0.6381, 0.1602], ["O", "4e", 0.1063, 0.5786, 0.6229], ["O", "4e", 0.2857, 0.6761, 0.8941], ["O", "4e", 0.3092, 0.0621, 0.5225], ["O", "4e", 0.4759, 0.2273, 0.8586], ["O", "4e", 0.4876, 0.0326, 0.2345]], "relaxed_in": "r²SCAN", "starting_structure": "a calculated one from the Materials Project"}, "ground_state": {"method": "r²SCAN", "program": "dft", "energy_above_hull_meV_per_atom": 0, "magnetic_order": "none"}, "notes_on_the_results": {"notes": ["The bands are r²SCAN's, corrected by a fit to HSE06's own levels at 36 k-points. Near the edges the fit misses a point that is left out of it by about 6 meV, on average.", "The bands have a gap of 4.28 eV, against a gap of 3.04 eV in r²SCAN with spin–orbit coupling.", "Within 0.3 eV of their top, the valence bands have maxima at the zone-boundary point k = (0.5, 0.5, −0.5) (one valley, shared by 2 bands) and at Γ (one valley, 0.10 eV lower). Here k is in the reciprocal axes of the conventional cell. Valleys with a barrier of under 15 meV between them count as one. Where two bands cross, the interpolation can make the crossing look like a valley.", "The sums count the calculated bands' states within 1.2 eV of the band edges, with BoltzTraP2's limit on the Fermi function's argument (fd._FD_XMAX) set to 60. For the second set, our script finds the mean squared velocity at each energy in bins of 0.005 meV, on up to eight randomly shifted k-meshes.", "BoltzTraP2 interpolated the bands from 266 k-points that symmetry leaves distinct, and misses further points near the edges by about 1 meV. The crystal's lattice planes lie up to 10.2 Å apart, so each k-point near a band edge was put on a line of 12 across the zone, at right angles to those planes. As a check, the sums were repeated with lines of half as many, and with a Fourier series that is smoother from one line to the next, each time with other random shifts. That changes the given tables of Seebeck coefficients and conductivities by 5% or less, with a coefficient's size taken as at least 86 μV/K and at most 500. Any that it changes by over 5%, or doesn't give, is null, as is an axis's coefficient wherever its conductivity is. So is any mass or power factor that rests on one, or itself changes by over 10%, or whose best doping isn't settled.", "The values without an axis are for grains of all orientations side by side. In so low a symmetry the axes are the conductivity's principal ones, which are found anew at each doping and temperature. It can conduct under 5% as well along the third as it does at best, so the coefficient there is of little use."]}, "run_times": {"this_property": ["r²SCAN+SOC single point with band energies, 5 runs (36 atoms, 24 k-points): from 30 s (bands at 6 k-points) to 67 s (bands at 34 k-points) on 16 vCPUs (AMD EPYC), summing to 4.1 min.", "Gaussian-process model of a hybrid's correction to the bands, 3 runs: 1 to 3 s each on 4 vCPUs (Intel Xeon), summing to 6 s.", "HSE06+SOC single point with band energies, 5 runs (36 atoms, 12 k-points, bands at 6 k-points, light settings): 5.8 to 7.2 min each on 8 vCPUs (AMD EPYC), summing to 32 min.", "r²SCAN+SOC single point with band energies, 4 runs (36 atoms, 24 k-points): from 81 s to 4.0 min (both of those: bands at 48 k-points) on 16 vCPUs (Intel Xeon), summing to 9.9 min.", "BoltzTraP2, band interpolation and Boltzmann transport, 3 runs (36 atoms, 34 bands): from 28 s (136 irreducible k-points) to 29 s (266 irreducible k-points) on 4 vCPUs (AMD EPYC), summing to 86 s.", "BoltzTraP2, band interpolation and search for valleys (36 atoms, 34 bands, 78 irreducible k-points): 2 s on 4 vCPUs (AMD EPYC).", "Together these used 8.2 vCPU-hours."]}}